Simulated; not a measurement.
{"formula": "NiSnTe", "space_group": "Pmn2_1", "property": "surface energy and work function", "of": {"face": "(0 0 1)", "terminations": ["Te, with Sn at 0.32 Å beneath it as cut", "Ni, with Sn at 1.19 Å beneath it as cut"]}, "method": {"name": "r²SCAN on a slab", "program": "dft", "known_error": "In our r²SCAN tests, work functions were 0.2 eV too low on average and up to 0.7 (37 faces of 16 crystals), and five elements' mean surface energies within 21% of measurement; compounds' are untested."}, "notes": ["The slab has no spin, so any moment that Ni would take up at the face is left out.", "The surface stress is rough: in our test on one face of a metal, it went from 0.8 to 1.9 N/m with the mesh and the thickness.", "The cut breaks 8.2 Ni–Sn (2.61 Å), 4.1 Ni–Te (2.55 Å) and 4.1 Sn–Te (2.93 Å) bonds per nm², for the two new faces together.", "The slab's two sides differ, so its energy and stress are their means, and any pair of numbers is in the order of the terminations.", "The slab is bare and stoichiometric. A learned potential (PET-OMat) chose its cut and starting positions, from which r²SCAN relaxed it, with its middle held. A reconstruction may have been missed, and no other thickness was tried.", "The values leave out spin–orbit coupling."], "values": {"mean_surface_energy_J_per_m2": 0.88, "work_function_eV": [4.66, 4.24], "mean_tensile_surface_stress_averaged_over_directions_N_per_m": 0.1, "outer_atoms_move_out_from_slab_middle_A": [{"Te": 0.08}, {"Ni": -0.38}]}, "structure": {"cell": {"a": 3.848, "b": 6.331, "c": 5.32}, "sites": [["Ni", "2a", 0, 0.2426, 0], ["Sn", "2a", 0, 0.6034, 0.223], ["Te", "2a", 0, 0.8836, 0.7839]], "relaxed_in": "r²SCAN", "starting_structure": "a calculated one from the Alexandria database", "slab": {"atoms": 18, "thickness_A": 16.0, "surface_cell": {"a": 3.85, "b": 6.33, "gamma": 90.0}}}, "ground_state": {"method": "r²SCAN", "program": "dft", "energy_above_hull_meV_per_atom": 19, "magnetic_order": "none"}, "notes_on_the_results": {"notes": ["Another cut of this face gives 0.77 J/m², as the mean of its two sides.", "The remaining notes are on the crystal's structure and ground state.", "Another structure of this formula, one built by analogy in space group Pbca, lies 14 meV per atom below the crystal."]}, "run_times": {"this_property": ["The learned potential PET-OMat, first guess at the structure, which DFT may not use (6 atoms): 7 s on 4 vCPUs (AMD EPYC).", "The learned potential PET-OMat, screening and relaxations of candidate slabs, 3 runs (at most 112 atoms): from 35 s (1 face) to 3.4 min (14 faces) on 16 vCPUs, summing to 4.7 min.", "r²SCAN relaxation in a fixed cell, 5 runs (cell with vacuum): from 22 s (12 atoms, 70 k-points, 4 steps) to 2.9 min (48 atoms, 25 k-points, 7 steps) on 16 vCPUs (Intel Xeon), summing to 8.3 min.", "r²SCAN single point, 10 runs: from 14 s (6 atoms, 1,815 k-points) to 2.7 min (48 atoms, 56 k-points, cell with vacuum) on 16 vCPUs (Intel Xeon), summing to 10 min.", "Together these used 6.3 vCPU-hours.", "These runs were for 5 cuts of its faces together."]}}